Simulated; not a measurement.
{"formula": "FeSO4", "space_group": "Pnma", "property": "infrared spectrum", "method": {"name": "r²SCAN+U (U = 2.5 eV on Fe), from the harmonic vibrations at Γ and the Born charges, with those charges from Berry phases, and with the electronic permittivity in HSE06", "program": "dft", "known_error": "In our tests of r²SCAN on 200 measured infrared and Raman lines of 41 crystals, half of the frequencies were within 1.6% and nine in ten within 7%, soft ones worst, but no intensity was compared with a measurement; none of those tests was on a magnet."}, "notes": ["In our tests HSE06's electronic permittivity was 5% below the measured one in MnO, and 7 to 25% below PBEsol+U's in four oxides.", "By symmetry, the optical modes are 9Ag + 6B1g + 9B2g + 6B3g, seen in Raman spectra alone; 11B1u + 8B2u + 11B3u, seen in infrared spectra alone; and 9Au, seen in neither.", "Only a few kinds of bond are examined in naming a mode's motion, so it may also stretch others.", "The lines are at their harmonic, transverse frequencies. Stability away from Γ wasn't calculated. Intensities are areas, averaged over directions and for a mole of the formula as it's written. A relative one has the largest as 100, and is null where symmetry forbids the line. Brackets give the direction of the field that is absorbed. Only the main shares of the kinetic energy are given.", "The remaining notes are on the crystal's structure and ground state.", "In our tests on oxides, the gap in r²SCAN with a U missed measured ones by 0.5 eV on average, and was about as often too wide as too narrow.", "r²SCAN+U can choose the wrong magnetic order, or give one to a crystal that really has none."], "caution": "Some of these results are doubtful; see the notes after them.", "structure": {"cell": {"a": 8.752, "b": 6.8, "c": 4.808}, "sites": [["Fe", "4a", 0, 0, 0], ["S", "4c", 0.1777, 0.25, 0.4769], ["O", "4c", 0.1217, 0.25, 0.7682], ["O", "4c", 0.3488, 0.25, 0.4685], ["O", "8d", 0.1255, 0.0701, 0.3377]], "relaxed_in": "r²SCAN+U (U = 2.5 eV on Fe)", "starting_structure": "a measured one from the Crystallography Open Database"}, "values": {"infrared_active_lines": 30, "strongest_line_cm-1": 1100, "its_intensity_km_per_mol": 1041, "total_intensity_km_per_mol": 4175, "highest_polar_longitudinal_frequency_cm-1": 1239, "lines": [{"frequency_cm-1": 67, "symmetry": "B3u (∥ a)", "relative_intensity": 0, "raman_active": false, "kinetic_energy": "O 49%, Fe 34%, S 17%"}, {"frequency_cm-1": 85, "symmetry": "Au", "relative_intensity": null, "raman_active": false, "kinetic_energy": "Fe 83%, O 16%"}, {"frequency_cm-1": 101, "symmetry": "B2u (∥ b)", "relative_intensity": 1, "raman_active": false, "kinetic_energy": "Fe 95%"}, {"frequency_cm-1": 112, "symmetry": "B3g", "relative_intensity": null, "raman_active": true, "kinetic_energy": "O 70%, S 30%", "motion": "shifts SO₄ groups"}, {"frequency_cm-1": 120, "symmetry": "Au", "relative_intensity": null, "raman_active": false, "kinetic_energy": "Fe 76%, O 23%"}, {"frequency_cm-1": 122, "symmetry": "B1u (∥ c)", "relative_intensity": 0, "raman_active": false, "kinetic_energy": "O 89%", "motion": "turns SO₄ groups"}, {"frequency_cm-1": 135, "symmetry": "Au", "relative_intensity": null, "raman_active": false, "kinetic_energy": "Fe 53%, O 47%"}, {"frequency_cm-1": 138, "symmetry": "B1g", "relative_intensity": null, "raman_active": true, "kinetic_energy": "O 74%, S 26%", "motion": "shifts SO₄ groups"}, {"frequency_cm-1": 141, "symmetry": "B2u (∥ b)", "relative_intensity": 4, "raman_active": false, "kinetic_energy": "O 50%, Fe 47%"}, {"frequency_cm-1": 144, "symmetry": "B3u (∥ a)", "relative_intensity": 8, "raman_active": false, "kinetic_energy": "Fe 65%, O 32%"}, {"frequency_cm-1": 145, "symmetry": "B2g", "relative_intensity": null, "raman_active": true, "kinetic_energy": "O 100%", "motion": "turns SO₄ groups"}, {"frequency_cm-1": 148, "symmetry": "Ag", "relative_intensity": null, "raman_active": true, "kinetic_energy": "O 71%, S 29%", "motion": "shifts SO₄ groups"}, {"frequency_cm-1": 157, "symmetry": "Au", "relative_intensity": null, "raman_active": false, "kinetic_energy": "O 60%, S 31%", "motion": "shifts SO₄ groups"}, {"frequency_cm-1": 167, "symmetry": "B1u (∥ c)", "relative_intensity": 0, "raman_active": false, "kinetic_energy": "Fe 51%, O 32%, S 17%"}, {"frequency_cm-1": 177, "symmetry": "B1u (∥ c)", "relative_intensity": 11, "raman_active": false, "kinetic_energy": "Fe 64%, O 31%", "motion": "stretches Fe–O"}, {"frequency_cm-1": 178, "symmetry": "B2u (∥ b)", "relative_intensity": 3, "raman_active": false, "kinetic_energy": "Fe 49%, O 47%"}, {"frequency_cm-1": 181, "symmetry": "B2g", "relative_intensity": null, "raman_active": true, "kinetic_energy": "O 70%, S 30%", "motion": "shifts SO₄ groups"}, {"frequency_cm-1": 195, "symmetry": "Ag", "relative_intensity": null, "raman_active": true, "kinetic_energy": "O 83%, S 17%", "motion": "shifts SO₄ groups"}, {"frequency_cm-1": 201, "symmetry": "Ag", "relative_intensity": null, "raman_active": true, "kinetic_energy": "O 88%", "motion": "turns SO₄ groups"}, {"frequency_cm-1": 209, "symmetry": "B3u (∥ a)", "relative_intensity": 2, "raman_active": false, "kinetic_energy": "O 85%", "motion": "turns SO₄ groups"}, {"frequency_cm-1": 217, "symmetry": "Au", "relative_intensity": null, "raman_active": false, "kinetic_energy": "O 64%, Fe 35%", "motion": "turns SO₄ groups"}, {"frequency_cm-1": 219, "symmetry": "B2u (∥ b)", "relative_intensity": 1, "raman_active": false, "kinetic_energy": "O 64%, Fe 33%"}, {"frequency_cm-1": 219, "symmetry": "B1g", "relative_intensity": null, "raman_active": true, "kinetic_energy": "O 100%", "motion": "turns SO₄ groups"}, {"frequency_cm-1": 224, "symmetry": "B1u (∥ c)", "relative_intensity": 0, "raman_active": false, "kinetic_energy": "Fe 74%, O 23%", "motion": "stretches Fe–O"}, {"frequency_cm-1": 229, "symmetry": "B3g", "relative_intensity": null, "raman_active": true, "kinetic_energy": "O 96%", "motion": "turns SO₄ groups"}, {"frequency_cm-1": 244, "symmetry": "B3u (∥ a)", "relative_intensity": 6, "raman_active": false, "kinetic_energy": "Fe 92%", "motion": "stretches Fe–O"}, {"frequency_cm-1": 249, "symmetry": "B2g", "relative_intensity": null, "raman_active": true, "kinetic_energy": "O 68%, S 32%", "motion": "shifts SO₄ groups"}, {"frequency_cm-1": 264, "symmetry": "B3g", "relative_intensity": null, "raman_active": true, "kinetic_energy": "O 100%", "motion": "turns SO₄ groups"}, {"frequency_cm-1": 311, "symmetry": "B3u (∥ a)", "relative_intensity": 7, "raman_active": false, "kinetic_energy": "Fe 53%, O 39%"}, {"frequency_cm-1": 322, "symmetry": "B1u (∥ c)", "relative_intensity": 7, "raman_active": false, "kinetic_energy": "Fe 56%, O 35%"}, {"frequency_cm-1": 326, "symmetry": "B1g", "relative_intensity": null, "raman_active": true, "kinetic_energy": "O 89%", "motion": "turns SO₄ groups"}, {"frequency_cm-1": 330, "symmetry": "Au", "relative_intensity": null, "raman_active": false, "kinetic_energy": "O 61%, Fe 38%", "motion": "stretches Fe–O"}, {"frequency_cm-1": 338, "symmetry": "B2u (∥ b)", "relative_intensity": 11, "raman_active": false, "kinetic_energy": "O 64%, Fe 36%", "motion": "turns SO₄ groups"}, {"frequency_cm-1": 433, "symmetry": "Ag", "relative_intensity": null, "raman_active": true, "kinetic_energy": "O 99%", "motion": "bends SO₄ groups"}, {"frequency_cm-1": 455, "symmetry": "B2g", "relative_intensity": null, "raman_active": true, "kinetic_energy": "O 99%", "motion": "bends SO₄ groups"}, {"frequency_cm-1": 459, "symmetry": "B3u (∥ a)", "relative_intensity": 2, "raman_active": false, "kinetic_energy": "O 90%", "motion": "bends SO₄ groups"}, {"frequency_cm-1": 463, "symmetry": "B1u (∥ c)", "relative_intensity": 3, "raman_active": false, "kinetic_energy": "O 90%", "motion": "bends SO₄ groups"}, {"frequency_cm-1": 479, "symmetry": "B2u (∥ b)", "relative_intensity": 0, "raman_active": false, "kinetic_energy": "O 99%", "motion": "bends SO₄ groups"}, {"frequency_cm-1": 482, "symmetry": "B1g", "relative_intensity": null, "raman_active": true, "kinetic_energy": "O 99%", "motion": "bends SO₄ groups"}, {"frequency_cm-1": 487, "symmetry": "Au", "relative_intensity": null, "raman_active": false, "kinetic_energy": "O 96%", "motion": "bends SO₄ groups"}, {"frequency_cm-1": 490, "symmetry": "B3g", "relative_intensity": null, "raman_active": true, "kinetic_energy": "O 100%", "motion": "bends SO₄ groups"}, {"frequency_cm-1": 578, "symmetry": "B2g", "relative_intensity": null, "raman_active": true, "kinetic_energy": "O 76%, S 24%", "motion": "bends SO₄ groups"}, {"frequency_cm-1": 580, "symmetry": "Ag", "relative_intensity": null, "raman_active": true, "kinetic_energy": "O 73%, S 27%", "motion": "bends SO₄ groups"}, {"frequency_cm-1": 583, "symmetry": "B1u (∥ c)", "relative_intensity": 8, "raman_active": false, "kinetic_energy": "O 74%, S 26%", "motion": "bends SO₄ groups"}, {"frequency_cm-1": 584, "symmetry": "B3u (∥ a)", "relative_intensity": 1, "raman_active": false, "kinetic_energy": "O 74%, S 25%", "motion": "bends SO₄ groups"}, {"frequency_cm-1": 588, "symmetry": "Ag", "relative_intensity": null, "raman_active": true, "kinetic_energy": "O 73%, S 27%", "motion": "bends SO₄ groups"}, {"frequency_cm-1": 593, "symmetry": "B3u (∥ a)", "relative_intensity": 4, "raman_active": false, "kinetic_energy": "O 70%, S 28%", "motion": "bends SO₄ groups"}, {"frequency_cm-1": 599, "symmetry": "B2g", "relative_intensity": null, "raman_active": true, "kinetic_energy": "O 76%, S 24%", "motion": "bends SO₄ groups"}, {"frequency_cm-1": 601, "symmetry": "B1u (∥ c)", "relative_intensity": 0, "raman_active": false, "kinetic_energy": "O 72%, S 26%", "motion": "bends SO₄ groups"}, {"frequency_cm-1": 667, "symmetry": "B3g", "relative_intensity": null, "raman_active": true, "kinetic_energy": "O 75%, S 25%", "motion": "bends SO₄ groups"}, {"frequency_cm-1": 676, "symmetry": "B1g", "relative_intensity": null, "raman_active": true, "kinetic_energy": "O 82%, S 18%", "motion": "bends SO₄ groups"}, {"frequency_cm-1": 677, "symmetry": "B2u (∥ b)", "relative_intensity": 13, "raman_active": false, "kinetic_energy": "O 72%, S 25%", "motion": "bends SO₄ groups"}, {"frequency_cm-1": 687, "symmetry": "Au", "relative_intensity": null, "raman_active": false, "kinetic_energy": "O 77%, S 20%", "motion": "bends SO₄ groups"}, {"frequency_cm-1": 989, "symmetry": "B1u (∥ c)", "relative_intensity": 7, "raman_active": false, "kinetic_energy": "O 88%", "motion": "stretches S–O"}, {"frequency_cm-1": 990, "symmetry": "B2g", "relative_intensity": null, "raman_active": true, "kinetic_energy": "O 94%", "motion": "stretches S–O"}, {"frequency_cm-1": 992, "symmetry": "Ag", "relative_intensity": null, "raman_active": true, "kinetic_energy": "O 81%, S 19%", "motion": "stretches S–O"}, {"frequency_cm-1": 993, "symmetry": "B3u (∥ a)", "relative_intensity": 21, "raman_active": false, "kinetic_energy": "O 88%", "motion": "stretches S–O"}, {"frequency_cm-1": 1032, "symmetry": "Ag", "relative_intensity": null, "raman_active": true, "kinetic_energy": "O 67%, S 33%", "motion": "stretches S–O antisymmetrically"}, {"frequency_cm-1": 1045, "symmetry": "B3u (∥ a)", "relative_intensity": 76, "raman_active": false, "kinetic_energy": "O 60%, S 39%", "motion": "stretches S–O antisymmetrically"}, {"frequency_cm-1": 1068, "symmetry": "B1u (∥ c)", "relative_intensity": 5, "raman_active": false, "kinetic_energy": "O 61%, S 39%", "motion": "stretches S–O antisymmetrically"}, {"frequency_cm-1": 1086, "symmetry": "Ag", "relative_intensity": null, "raman_active": true, "kinetic_energy": "O 64%, S 36%", "motion": "stretches S–O antisymmetrically"}, {"frequency_cm-1": 1089, "symmetry": "B2g", "relative_intensity": null, "raman_active": true, "kinetic_energy": "O 58%, S 42%", "motion": "stretches S–O antisymmetrically"}, {"frequency_cm-1": 1100, "symmetry": "B1u (∥ c)", "relative_intensity": 100, "raman_active": false, "kinetic_energy": "O 63%, S 37%", "motion": "stretches S–O antisymmetrically"}, {"frequency_cm-1": 1123, "symmetry": "B3u (∥ a)", "relative_intensity": 15, "raman_active": false, "kinetic_energy": "O 62%, S 38%", "motion": "stretches S–O antisymmetrically"}, {"frequency_cm-1": 1141, "symmetry": "B2u (∥ b)", "relative_intensity": 82, "raman_active": false, "kinetic_energy": "O 60%, S 40%", "motion": "stretches S–O antisymmetrically"}, {"frequency_cm-1": 1163, "symmetry": "Au", "relative_intensity": null, "raman_active": false, "kinetic_energy": "O 57%, S 43%", "motion": "stretches S–O antisymmetrically"}, {"frequency_cm-1": 1173, "symmetry": "B3g", "relative_intensity": null, "raman_active": true, "kinetic_energy": "O 59%, S 41%", "motion": "stretches S–O antisymmetrically"}, {"frequency_cm-1": 1191, "symmetry": "B2g", "relative_intensity": null, "raman_active": true, "kinetic_energy": "O 59%, S 41%", "motion": "stretches S–O antisymmetrically"}, {"frequency_cm-1": 1208, "symmetry": "B1g", "relative_intensity": null, "raman_active": true, "kinetic_energy": "O 56%, S 44%", "motion": "stretches S–O antisymmetrically"}]}, "ground_state": {"method": "r²SCAN+U", "program": "dft", "energy_above_hull_meV_per_atom": 0, "magnetic_order": "antiferromagnetic"}, "notes_on_the_results": {"notes": ["The second strongest line, at 1141 cm⁻¹, is 82% as strong as the strongest, so a small error could make them change places.", "The Born charges, as means over directions and each element's atoms, are 2.51 for Fe, 3.96 for S and −1.62 for O. A line's dipole needn't follow from the mean Born charges, since their principal values run from −2.81 to −0.91 for O."]}, "run_times": {"this_property": ["r²SCAN+U finite-difference Γ-point phonons with their ground state (24 atoms, 36 k-points, spin-polarised): 24 min on 16 vCPUs (AMD EPYC).", "r²SCAN+U single point with Berry-phase polarisation, 16 runs (24 atoms, 60 k-points, spin-polarised): 90 s to 10 min each on 4 vCPUs, summing to 71 min.", "r²SCAN+U single point with Berry-phase polarisation, 6 runs (24 atoms, 60 k-points, spin-polarised): 67 s to 2.2 min each on 16 vCPUs (AMD EPYC), summing to 9.3 min.", "HSE06 single point (24 atoms, 12 k-points, spin-polarised): 3.0 min on 16 vCPUs (AMD EPYC).", "HSE06 DFPT permittivity and Born charges with their ground state (24 atoms, 12 k-points, spin-polarised): 10 min on 16 vCPUs (AMD EPYC).", "Together these used 17 vCPU-hours."]}}